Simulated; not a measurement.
{"formula": "MgSnAsP", "space_group": "Cc", "property": "surface energy and band edges", "of": {"face": "(1 1 0)", "terminations": ["half a plane of As, with Mg at 0.75 Å beneath it as cut", "half a plane of As, with Mg at 0.67 Å, As at 1.32 Å and Sn at 2.03 Å beneath it as cut"]}, "method": {"name": "r²SCAN+rVV10 on a slab, with HSE06 for the band edges that are marked so", "program": "dft", "known_error": "In our tests on ten faces, ionisation energies were on average 0.4 eV off in HSE06 and 0.8 in r²SCAN, and up to 1.1 and 1.7 too low (MgO), and seven faces' affinities 0.3 and 0.4 eV off on average, and up to 0.9 and 1.2; the surface energy is untested."}, "notes": ["The band edges are the crystal's own, and leave out the face's states in the gap, which either side may hold.", "The cut leaves half of one plane on each side, and a face that ends in a whole plane can have very different values.", "The cut breaks 5.1 Mg–As (2.61 Å), 2.6 Mg–P (2.54 Å) and 2.6 Sn–As (2.60 Å) bonds per nm², for the two new faces together.", "The slab's two sides differ, so its energy and stress are their means, and any pair of numbers is in the order of the terminations.", "The slab is bare and stoichiometric. A learned potential (PET-OMat) chose its cut and starting positions, from which r²SCAN+rVV10 relaxed it, with its middle held. A reconstruction may have been missed.", "The values leave out spin–orbit coupling.", "The remaining notes are on the crystal's structure and ground state.", "The gap in r²SCAN+rVV10 is typically 20 to 30% too narrow, by our tests."], "caution": "Some of these results are doubtful; see the notes after them.", "values": {"mean_surface_energy_J_per_m2": 0.89, "ionisation_energy_eV": [4.96, 4.7], "electron_affinity_eV": [3.59, 3.34], "ionisation_energy_hse06_eV": [5.13, 4.87], "electron_affinity_hse06_eV": [3.44, 3.18], "empty_surface_states_below_conduction_bottom_eV": 0.34, "mean_tensile_surface_stress_averaged_over_directions_N_per_m": 2.0, "outer_atoms_move_out_from_slab_middle_A": [{"As": -0.29}, {"As": -0.2}]}, "structure": {"cell": {"a": 8.455, "b": 8.457, "c": 7.181, "beta": 125.78}, "sites": [["Mg", "4a", 0, 0.1332, 0], ["Sn", "4a", 0.0102, 0.3784, 0.5001], ["As", "4a", 0.131, 0.1234, 0.7495], ["P", "4a", 0.1301, 0.3782, 0.2507]], "relaxed_in": "r²SCAN+rVV10", "starting_structure": "a calculated one from the Open Quantum Materials Database", "slab": {"atoms": 64, "thickness_A": 21.3, "surface_cell": {"a": 7.18, "b": 11.12, "gamma": 101.6}}}, "ground_state": {"method": "r²SCAN+rVV10", "program": "dft", "energy_above_hull_meV_per_atom": 2, "magnetic_order": "none"}, "notes_on_the_results": {"notes": ["Relaxing forms new As–P bonds of 2.40 Å.", "It moves As atoms by up to 1.2 Å, so the values are of a face that has rearranged, and may no longer end as it was cut.", "Another cut of this face gives 1.02 J/m², as the mean of its two sides.", "Another cut of this face gives 0.96 J/m², as the mean of its two sides."]}, "run_times": {"this_property": ["The learned potential PET-OMat, first guess at the structure, which DFT may not use (8 atoms): 13 s on 4 vCPUs (AMD EPYC).", "The learned potential PET-OMat, screening and relaxations of candidate slabs, 4 runs (at most 128 atoms): from 57 s (1 face) to 3.2 min (14 faces) on 16 vCPUs (AMD EPYC), summing to 6.8 min.", "r²SCAN+rVV10 relaxation in a fixed cell, 14 runs (cell with vacuum): from 16 s (24 atoms, 9 k-points, 4 steps) to 4.5 min (64 atoms, 24 k-points, 7 steps) on 16 vCPUs (AMD EPYC), summing to 19 min.", "r²SCAN+rVV10 single point, 7 runs: from 11 s (8 atoms, 54 k-points) to 36 s (24 atoms, 9 k-points, cell with vacuum) on 4 vCPUs (AMD EPYC), summing to 2.4 min.", "r²SCAN+rVV10 single point, 29 runs: from 7 s (16 atoms, 30 k-points) to 3.0 min (64 atoms, 40 k-points, cell with vacuum) on 16 vCPUs (AMD EPYC), summing to 29 min.", "r²SCAN+rVV10 single point with band energies, 4 runs (cell with vacuum): from 55 s (40 atoms, 9 k-points, bands at 20 k-points) to 2.7 min (64 atoms, 15 k-points, bands at 22 k-points) on 16 vCPUs (AMD EPYC), summing to 6.1 min.", "r²SCAN+rVV10 single point with band energies, 2 runs (8 atoms, bands at 1 k-point): 7 s (32 k-points) and 11 s (75 k-points) on 4 vCPUs (AMD EPYC).", "HSE06 single point with band energies (8 atoms, 75 k-points, bands at 3 k-points): 31 s on 16 vCPUs (AMD EPYC).", "HSE06 single point, 6 runs (cell with vacuum): from 28 s (24 atoms, 4 k-points) to 3.0 min (48 atoms, 6 k-points) on 16 vCPUs (AMD EPYC), summing to 9.7 min.", "Together these used 19 vCPU-hours.", "These runs were for 7 cuts of its faces together."]}}